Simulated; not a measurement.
{"formula": "C7H6CoN4", "space_group": "C2/c", "property": "one free layer's structure and bands, and the energy to peel it off the crystal", "method": {"name": "r²SCAN+rVV10, with HSE06 for the gap that is marked so", "program": "dft", "known_error": "Layers with moments or a Hubbard U are all but untested against measurement, and in our tests of r²SCAN+rVV10 on others its exfoliation energies lay within the wide scatter of measurements for three crystals and 35% under the one measurement for a fourth, the gaps of 11 monolayers were on average a fifth narrower than tunnelling spectra give on a substrate (which itself narrows them), and the ionisation energies of three dichalcogenides were within 0.15 eV of the usual values on a substrate, so that with the narrow gaps their affinities came out 0.4 to 0.6 eV too large, while wide-gap BN's ionisation energy was 1.5 eV too small. Those tests were all without HSE06."}, "notes": ["Here k is in the reciprocal vectors of the layer's cell.", "The layer's values leave out spin–orbit coupling.", "The free layer keeps the order of spins that it has within the crystal, and no other was tried.", "The shortest contact between the crystal's layers is H–H.", "The layer was relaxed with about 14 Å of vacuum between its images, keeping its symmetry, and wasn't tested for distortions or unstable vibrations. Its cell is converged to about 0.3% by its stress, with any steps made between relaxations in fixed cells.", "The space group and the ground state are the bulk crystal's, as are the sizes of the errors in the later notes, though their warnings about the method hold for the layer too.", "The remaining notes are on the crystal's structure and ground state.", "Without a U, the gap in r²SCAN+rVV10 of a compound with moments on an open d shell can be several times too narrow.", "r²SCAN+rVV10 can choose the wrong magnetic order, or give one to a crystal that really has none."], "caution": "Some of these results are doubtful; see the notes after them.", "values": {"exfoliation_energy_meV_per_Å2": 11.1, "exfoliation_energy_meV_per_atom": 18, "layer_band_gap_eV": 2.24, "layer_gap_is_direct": true, "layer_valence_top_at": "k = (0.5, 0)", "layer_conduction_bottom_at": "k = (0.5, 0)", "layer_band_gap_hse06_eV": 4.32, "layer_ionisation_energy_eV": 4.68, "layer_electron_affinity_eV": 2.44, "layer_magnetic_order": "antiferromagnetic", "layer_thickness_between_outermost_nuclei_Å": 7.44, "layer_strain_when_freed_percent": {"least": -3.1, "greatest": 0.6}, "layer_spacing_in_the_crystal_Å": 7.03, "shortest_contact_between_layers_Å": 2.27}, "structure": {"free_layer": {"layer_group_in_its_standard_setting": "p112/a", "cell": {"a": 6.823, "b": 8.711, "gamma": 104.58}, "columns": ["element", "x", "y", "height_Å", "moment_within_its_sphere_μB"], "atoms": [["Co", 0.75, 0.0, -0.344, 2.36], ["Co", 0.25, 0.0, 0.344, -2.36], ["C", 0.25, 0.5, -3.063, 0.0], ["C", 0.1769, 0.3531, -2.238, 0.0], ["C", 0.3231, 0.6469, -2.238, 0.0], ["C", 0.5149, 0.751, -2.223, 0.0], ["C", 0.9851, 0.249, -2.223, 0.0], ["C", 0.2153, 0.7099, -1.29, 0.0], ["C", 0.2847, 0.2901, -1.29, 0.0], ["C", 0.7153, 0.7099, 1.29, 0.0], ["C", 0.7847, 0.2901, 1.29, 0.0], ["C", 0.0149, 0.751, 2.223, 0.0], ["C", 0.4851, 0.249, 2.223, 0.0], ["C", 0.6769, 0.3531, 2.238, 0.0], ["C", 0.8231, 0.6469, 2.238, 0.0], ["C", 0.75, 0.5, 3.063, 0.0], ["N", 0.5206, 0.8686, -1.339, 0.03], ["N", 0.9794, 0.1314, -1.339, 0.03], ["N", 0.1649, 0.1576, -0.76, -0.03], ["N", 0.3351, 0.8424, -0.76, -0.03], ["N", 0.6649, 0.1576, 0.76, 0.03], ["N", 0.8351, 0.8424, 0.76, 0.03], ["N", 0.0206, 0.8686, 1.339, -0.03], ["N", 0.4794, 0.1314, 1.339, -0.03], ["H", 0.127, 0.5128, -3.722, 0.0], ["H", 0.373, 0.4872, -3.722, 0.0], ["H", 0.6486, 0.7471, -2.787, 0.0], ["H", 0.8514, 0.2529, -2.787, 0.0], ["H", 0.0599, 0.668, -0.963, 0.0], ["H", 0.4401, 0.332, -0.963, 0.0], ["H", 0.5599, 0.668, 0.963, 0.0], ["H", 0.9401, 0.332, 0.963, 0.0], ["H", 0.1486, 0.7471, 2.787, 0.0], ["H", 0.3514, 0.2529, 2.787, 0.0], ["H", 0.627, 0.5128, 3.722, 0.0], ["H", 0.873, 0.4872, 3.722, 0.0]], "relaxed_in": "r²SCAN+rVV10"}, "bulk_crystal": {"cell": {"a": 9.562, "b": 14.054, "c": 6.977, "beta": 117.82}, "sites": [["Co", "4e", 0, 0.0191, 0.25], ["C", "4e", 0, 0.7175, 0.25], ["C", "8f", 0.1463, 0.3415, 0.8224], ["C", "8f", 0.2139, 0.4027, -0.0003], ["C", "8f", 0.2458, 0.3492, 0.7279], ["N", "8f", 0.1347, 0.0902, 0.1579], ["N", "8f", 0.1553, 0.0569, 0.9901], ["H", "8f", 0.0114, 0.2357, 0.8819], ["H", "8f", 0.1761, 0.4198, 0.1197], ["H", "8f", 0.2363, 0.3161, 0.5826]], "relaxed_in": "r²SCAN+rVV10", "starting_structure": "a measured one from the Crystallography Open Database"}}, "ground_state": {"method": "r²SCAN+rVV10", "program": "dft", "energy_above_hull_meV_per_atom": 230, "magnetic_order": "antiferromagnetic"}, "notes_on_the_results": {"notes": ["Where the edges lie is less sure than the gap, since other valleys may come close.", "In HSE06, by the DFT code, at the same positions and without spin–orbit coupling, the layer's gap is 4.32 eV. The crystal's gap in HSE06 is 4.12 eV.", "Another pattern of opposed spins may be lower in the crystal."]}, "run_times": {"this_property": ["r²SCAN+rVV10 single point, 8 runs (36 atoms, spin-polarised): from 17 s (12 k-points, cell with vacuum) to 29 s (48 k-points) on 16 vCPUs (AMD EPYC), summing to 3.3 min.", "r²SCAN+rVV10 relaxation in a fixed cell, 7 runs (36 atoms, spin-polarised): from 28 s to 46 s (both of those: 12 k-points, cell with vacuum, 7 steps) on 16 vCPUs (AMD EPYC), summing to 4.1 min.", "r²SCAN+rVV10 single point with band energies, 3 runs (36 atoms, 12 k-points, spin-polarised, cell with vacuum): from 35 s (bands at 11 k-points) to 62 s (bands at 54 k-points) on 16 vCPUs (AMD EPYC), summing to 2.6 min.", "HSE06 single point with band energies (36 atoms, 6 k-points, bands at 2 k-points, spin-polarised, cell with vacuum): 45 s on 32 vCPUs (AMD EPYC).", "HSE06 single point with band energies (36 atoms, 3×3×3 k-mesh, bands at 2 k-points, spin-polarised): 87 s on 16 vCPUs (AMD EPYC).", "Together these used 3.4 vCPU-hours."]}}